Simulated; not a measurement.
{"formula": "Cs2WS4", "space_group": "Pnma", "property": "electronic permittivity and Born charges", "method": {"name": "HSE06 perturbation theory, with the ions held, on the structure from r²SCAN+rVV10", "program": "dft", "known_error": "In our tests of HSE06 on 19 crystals without moments, the electronic permittivity was typically 2% from the measured one, and at worst 35% too low."}, "notes": ["The indices and the reflectance, at normal incidence, hold well below the gap and above the vibrations, and the polarisability is by Clausius and Mossotti's relation. A single permittivity is a mean over directions, and the single index and the reflectance follow from the mean electronic permittivity. The principal indices are listed lowest first, and the birefringence is their spread.", "Tensors have x along a and y in the plane of a and b, and a Born tensor is that of the atom at its site's listed position, with a row for each direction of the field. An element's sites are numbered in the structure's order.", "The structure's stability wasn't tested in HSE06.", "The values leave out spin–orbit coupling.", "The remaining notes are on the crystal's structure and ground state.", "The gap in r²SCAN+rVV10 is typically 20 to 30% too narrow, by our tests."], "structure": {"cell": {"a": 10.023, "b": 7.22, "c": 12.746}, "sites": [["Cs", "4c", 0.0371, 0.25, 0.1687], ["Cs", "4c", 0.3409, 0.25, 0.8964], ["W", "4c", 0.2512, 0.25, 0.5784], ["S", "4c", 0.2085, 0.25, 0.4098], ["S", "4c", 0.4677, 0.25, 0.6066], ["S", "8d", 0.1618, 0.0034, 0.6492]], "relaxed_in": "r²SCAN+rVV10", "starting_structure": "a measured one from the Crystallography Open Database"}, "values": {"electronic_permittivity": 3.71, "refractive_index": 1.93, "principal_refractive_indices": [1.913, 1.921, 1.948], "birefringence": 0.035, "reflectance_below_the_gap": 0.1, "electronic_polarisability_Å3_per_formula_unit": 26.2, "electronic_permittivity_tensor": [[3.66, 0, 0], [0, 3.79, 0], [0, 0, 3.69]], "born_charges_e": [{"site": "Cs1", "mean": 1.43, "tensor": [[1.31, 0, 0.08], [0, 1.51, 0], [0.12, 0, 1.45]]}, {"site": "Cs2", "mean": 1.33, "tensor": [[1.45, 0, -0.02], [0, 1.27, 0], [0.01, 0, 1.27]]}, {"site": "W", "mean": 2.55, "tensor": [[2.56, 0, 0.07], [0, 2.67, 0], [0.07, 0, 2.42]]}, {"site": "S1", "mean": -1.33, "tensor": [[-0.62, 0, -0.49], [0, -0.59, 0], [-0.39, 0, -2.77]]}, {"site": "S2", "mean": -1.32, "tensor": [[-2.82, 0, -0.25], [0, -0.51, 0], [-0.32, 0, -0.62]]}, {"site": "S3", "mean": -1.33, "tensor": [[-0.94, -0.7, 0.41], [-0.78, -2.17, 0.81], [0.33, 0.75, -0.88]]}]}, "ground_state": {"method": "r²SCAN+rVV10", "program": "dft", "energy_above_hull_meV_per_atom": 0, "magnetic_order": "none"}, "run_times": {"this_property": ["HSE06 single point (28 atoms, 8 k-points): 24 s on 16 vCPUs (AMD EPYC).", "HSE06 DFPT permittivity and Born charges with their ground state (28 atoms, 8 k-points, further k-points of its own for the field's response): 2.0 min on 32 vCPUs (AMD EPYC).", "Together these used 70 vCPU-minutes."]}}